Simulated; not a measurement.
{"formula": "CsKSn2Sb2", "space_group": "P3m1", "property": "Bader charges", "method": {"name": "r²SCAN+rVV10, with Bader's analysis of the density", "program": "our DFT code", "known_error": "In our tests on over 100 crystals, our DFT code's and VASP's mean charges of an element differed by 0.01 e in the median, and by about 0.3 e at most, in perchlorates, where our DFT code's match a calculation with all the electrons."}, "notes": ["A Bader charge is not an oxidation state: in a salt it's usually smaller, and in an alloy it also counts how the atoms share the space.", "Our own script averages the atoms' charges, and gives any maximum of the density on a bond between two like atoms of a non-metal or metalloid to those atoms.", "The values leave out spin–orbit coupling.", "The remaining notes are on the crystal's structure and ground state.", "Without spin–orbit coupling, a narrow gap in r²SCAN+rVV10 of a compound of Sb, Te, Hg or Tl can be too wide as well as too narrow.", "With spin–orbit coupling a gap in r²SCAN+rVV10 is usually too narrow, so it needn't be nearer the real one than the gap without."], "values": {"mean_charges_e": {"Cs": 0.69, "K": 0.76, "Sn": -0.01, "Sb": -0.72}, "mean_basin_volumes_Å3": {"Cs": 40.7, "K": 23.8, "Sn": 39.2, "Sb": 43.5}}, "structure": {"cell": {"a": 4.423, "c": 13.56}, "sites": [["Cs", "1a", 0, 0, 0], ["K", "1b", "1/3", "2/3", 0.5006], ["Sn", "1c", "2/3", "1/3", 0.2178], ["Sn", "1c", "2/3", "1/3", 0.6915], ["Sb", "1a", 0, 0, 0.3214], ["Sb", "1b", "1/3", "2/3", 0.795]], "relaxed_in": "r²SCAN+rVV10", "starting_structure": "a calculated one from the Open Quantum Materials Database"}, "ground_state": {"method": "r²SCAN+rVV10", "program": "our DFT code", "energy_above_hull_meV_per_atom": 0, "magnetic_order": "none"}, "run_times": {"this_property": ["Our DFT code, r²SCAN+rVV10 single point with Bader charges (6 atoms, 225 k-points): 15 s on 4 vCPUs (AMD EPYC)."]}}